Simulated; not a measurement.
{"formula": "CsPuS2", "space_group": "R-3m", "property": "relaxed structure and formation energy", "method": {"name": "r²SCAN+rVV10", "program": "dft", "known_error": "On compounds of Pa to Cm in our tests, with or without rVV10, it missed over 50 measured formation enthalpies by 0.07 to 0.08 eV per atom and 147 volumes by 2.2% on average."}, "notes": ["A learned potential took the relaxation's first steps, and DFT finished it. No distortion of lower symmetry was looked for, except any that an order of spins or orbitals brings, so the crystal may be unstable against one.", "The values with spin–orbit coupling rest on a further run, with no atom moved and the spins started along c. All the others leave it out. With Pa to Cm we haven't tested the coupling's effect on the formation energy against measurement, and it can differ much between functionals and between programs.", "The hull is built from a list of measured and predicted phases of these elements, in the same method. Most of those were relaxed by a learned potential and then loosely by DFT, which in a few left the potential's cell as it was.", "In our tests the cohesive energies of Th to Cm missed by up to 1 eV per atom.", "The density takes Pu's mass number as 244.", "The formation energy is relative to bcc Cs, distorted δ-Pu (not its usual form, antiferromagnetic in r²SCAN+rVV10, unlike the real metal) and orthorhombic S₈.", "A partly filled 5f shell has several states in r²SCAN, and a calculation can end in one that is up to 0.1 eV per atom above the lowest, with another gap and another ranking of the magnetic orders.", "The moments on plutonium are the spins alone, without the orbital moment, which opposes the spin and is usually as large or larger. The real moments on plutonium, and their order, may be quite different, or they may vanish. With five 5f electrons plutonium's real moment is about 1 μB at most, and with six it is zero, so a larger spin here doesn't mean a larger real moment.", "Plutonium has no stable isotope, so this crystal is radioactive.", "r²SCAN+rVV10 can choose the wrong magnetic order, or give one to a crystal that really has none."], "caution": "Some of these results are doubtful; see the notes after them.", "values": {"formation_energy_eV_per_atom": -1.955, "energy_above_hull_meV_per_atom": 0, "cohesive_energy_eV_per_atom": 4.61, "band_gap_eV": 0.37, "gap_is_direct": false, "least_direct_gap_eV": 0.79, "density_g_per_cm3": 6.06, "volume_Å3_per_atom": 30.2, "magnetic_order": "ferromagnetic", "kind_of_order_is_decided_in_this_method": false, "net_moment_μB_per_formula_unit": 5.0, "formation_energy_with_spin_orbit_eV_per_atom": -1.938, "band_gap_with_spin_orbit_eV": 0.41, "dimensions_of_bonding": 3, "is_polar": false, "nearest_neighbours_Å": {"Pu–S": 2.82, "Cs–S": 3.49}, "neighbours": {"Cs": "6 S at 3.49 Å", "Pu": "6 S at 2.82 Å [PuS₆ octahedron, angles 85 to 95°]", "S": "3 Pu at 2.82 Å and 3 Cs at 3.49 Å"}, "lowest_mixture_of_other_formulas": [{"formula": "Cs2Pu3S6", "space_group": "C2/m", "share_of_atoms": 0.458, "formation_energy_eV_per_atom": -1.929, "structure_is_from": "Alexandria"}, {"formula": "Pu3S4", "space_group": "I-43d", "share_of_atoms": 0.292, "formation_energy_eV_per_atom": -2.207, "structure_is_by_analogy": true}, {"formula": "Cs2S", "space_group": "Pnma", "share_of_atoms": 0.25, "formation_energy_eV_per_atom": -1.279, "structure_is_from": "the Materials Project"}], "energy_above_that_mixture_meV_per_atom": -107}, "structure": {"cell": {"a": 4.18, "c": 23.95}, "sites": [["Cs", "3a", 0, 0, 0], ["Pu", "3b", 0, 0, 0.5], ["S", "6c", 0, 0, 0.228]], "relaxed_in": "r²SCAN+rVV10", "before_relaxation": {"source": "a calculated one from the Alexandria database", "space_group": "R-3m", "cell": {"a": 4.163, "c": 24.079}, "sites": [["Cs", "3a", 0, 0, 0], ["Pu", "3b", 0, 0, 0.5], ["S", "6c", 0, 0, 0.2263]]}}, "notes_on_the_results": {"notes": ["Opposed spins lay about as low or lower in the rougher runs, and that order may not have been relaxed in the structure by which parallel spins then gained, so the kind of order isn't decided.", "Through its 6 S, Pu shares edges with 6 Pu. That count leaves out Cs.", "Another structure of this formula, one from Alexandria in space group P6_3/mmc, lies 1 meV per atom below the crystal, which counts as a tie, and has nearly the same volume.", "The relaxed crystal is itself among the listed phases, one built by analogy with a form of CsCeS₂.", "The gap depends on the magnetic order: on the k-points of the final runs in r²SCAN+rVV10, an order with opposed spins at +7.1 meV per Pu has a gap about 0.5 eV wider than the given order's.", "A distortion to a lower symmetry strains the crystal by up to 0.7%, which is averaged out in the structure that is given.", "The band gap is indirect, from Γ to the zone-boundary point k = (0.5, 0, 0.5). Both edges of the gap belong to the majority spin. The least direct gap within one spin lies at the zone-boundary point k = (0.5, 0, 0.5). r²SCAN puts the filled 5f levels of plutonium too high and the empty ones too low, so the real gap may be much wider than r²SCAN's. Here k is in the reciprocal axes of the conventional cell."]}, "run_times": {"relaxation_and_ground_state": ["The learned potential PET-OMat, first guess at the structure, which DFT may not use (4 atoms): 11 s on 4 vCPUs (AMD EPYC).", "r²SCAN+rVV10 single point, 5 runs (spin-polarised): from 28 s (4 atoms, 400 k-points, light settings) to 1.9 min (4 atoms, 324 k-points) on 4 vCPUs (Intel Xeon), summing to 5.8 min.", "r²SCAN+rVV10 single point, 6 runs (spin-polarised): from 11 s (8 atoms, 200 k-points, light settings) to 2.0 min (16 atoms, 128 k-points, light settings) on 16 vCPUs, summing to 4.4 min.", "r²SCAN+rVV10 relaxation, 5 runs (spin-polarised): from 27 s (4 atoms, 392 k-points, 5 steps) to 2.5 min (16 atoms, 128 k-points, 4 steps) on 16 vCPUs (AMD EPYC), summing to 6.8 min.", "r²SCAN+rVV10 single point with band energies, 2 runs (4 atoms, 324 k-points, spin-polarised): 19 s (bands at 55 k-points) and 27 s (bands at 310 k-points) on 16 vCPUs (AMD EPYC).", "r²SCAN+rVV10 single point with band energies (4 atoms, 100 k-points, bands at 17 k-points, spin-polarised): 53 s on 4 vCPUs (AMD EPYC).", "r²SCAN+rVV10+SOC single point with band energies (4 atoms, 100 k-points, bands at 17 k-points): 27 s on 16 vCPUs (AMD EPYC).", "Together these used 3.8 vCPU-hours."]}}